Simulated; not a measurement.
{"step": "CH3C(CH2)NH2* → CH3C(CH)NH2* + H*", "face": "Pt(111)", "about": "Part of a network of reactions for the thermal atomic layer deposition of Pt on itself. The slab was cut from the crystal at rev-vdW-DF2's lattice (a = 3.954 Å), and is 6.8 Å thick, with its lowest 50% of atoms held. In rev-vdW-DF2's tests of this slab with Cl, CO and an adatom, a finer k-mesh than the energies' moved an energy of adsorption by up to 0.02 eV (1.5%), a wider cell (where the site was the same) by 0.03 eV (1.7%), and more held layers by 0.04 eV (2.7%), where the percentages are of those energies' mean size.", "method": "Plane-wave PAW DFT in our DFT code. rev-vdW-DF2 made the structures and vibrations, from starts that learned potentials proposed, and r²SCAN+rVV10, optB88-vdW and RPBE are single points on those structures. optB88-vdW is close kin to rev-vdW-DF2, so their agreement shows little, and RPBE has no dispersion, so it binds large fragments too weakly. A star marks what is adsorbed. Each fragment is alone in its cell on a clean face, where a film that grows is crowded and rough. Energies are electronic, with no zero-point energy unless they say so. The slab is Pt76, with its lowest 38 atoms held, in a cell of 1.29 nm² by 25 Å, with a dipole correction. Its k-mesh is 2×2 shifted for structures and 3×3 shifted for energies, which are extrapolated from a Gaussian smearing of 0.2 eV. Each energy had a search for lower electronic states. rev-vdW-DF2's also tested for a magnet, and the other methods have spin only where it found one. Wavenumbers are with the slab held still, so by the reduced mass the stretch of a bond to one of its atoms is too low, by up to about half where that atom is much the lighter. Reactants and products are each at their lowest found, and apart, from runs that aren't among those timed here. Free molecules and solids were relaxed in rev-vdW-DF2 too, in cells and meshes of their own, and each method has one cutoff for them and the slab. Atoms count as bonded within 1.22 times the sum of their covalent radii plus 0.1 Å, and hollows of different stacking aren't told apart.", "search": "The learned potential PET-MAD began 18 scans and 40 guesses with the bonds half made, and refined the lowest, which it also tried at 24 other places. Another learned potential climbed from 32 copies of the lowest tops. DFT tried 2 of the lowest paths, and a lower one may exist. Moves between sites and conformers are taken to be faster than the step. One calculator jumped between all these structures, which is the likely cause of any warning on its trajectory's energy.", "known_errors": ["Against 15 barriers of small molecules on Ru, Rh, Ir and NiAl, derived from measurements (three are those of functionals that match molecular beams, one of them RPBE), the mean absolute error was 0.41 eV (46% of the mean size) in rev-vdW-DF2, 0.50 (55%) in r²SCAN+rVV10, 0.35 (39%) in optB88-vdW and 0.16 (18%) in RPBE. On average rev-vdW-DF2 put the 7 from the gas 0.56 eV (77%) too low, the 5 splittings on the surface 0.29 eV (31%) too low and the 3 recombinations 0.28 eV (22%) too high. In rev-vdW-DF2, 29 differences between them of over 0.2 eV (0.87 on average) were 58% off, and 86% had the right sign. So rev-vdW-DF2 missed our pass mark (0.2 eV and 25%, with differences under 50% off and 85% right in sign). RPBE met it. Trends between faces are barely tested. No measured case had a halogen, a precursor or a large ligand, or was on Mo or a silicide.", "A random 162 steps were searched again on PET-MAD alone, about three times as hard and from another seed. In rev-vdW-DF2 its top was over 0.1 eV lower (about 14% of a typical barrier) in 24, and that much higher in 11. Only 10 of the lower ones were converged saddles that lead to the products, and those were at most 0.5 eV lower.", "As a test of the program alone, VASP made r²SCAN+rVV10 single points on the same structures for 1099 steps of smaller fragments without spin. Its barriers differed from our DFT code's by a mean 0.004 eV (0.6% of their mean size), and by at most 0.03."], "outcome": "The top is a saddle that was converged on DFT's forces, with a negative curvature along its mode. DFT relaxations from its two sides gave the structures before and after it. Those could stop at 0.05 eV/Å, so either may be a shelf and no true minimum.", "top_above_the_reactants_eV": {"rev-vdW-DF2": 0.9, "r²SCAN+rVV10": 0.84, "optB88-vdW": 1.01, "RPBE": 1.03, "range": "0.19 eV, 20% of their mean size (0.17 eV without RPBE)"}, "top_above_the_free_molecule_eV": {"rev-vdW-DF2": -1.16, "r²SCAN+rVV10": -1.59, "optB88-vdW": -0.97, "RPBE": 0.34, "range": "1.93 eV, 190% of their mean size (0.62 eV without RPBE)", "signs": "differ, but only by RPBE's"}, "reaction_energy_eV": {"rev-vdW-DF2": 0.16, "r²SCAN+rVV10": 0.05, "optB88-vdW": 0.28, "RPBE": 0.28, "range": "0.23 eV, 119% of their mean size (0.23 eV without RPBE)", "signs": "agree"}, "rates": {"about": "By transition-state theory, at kT/h over the highest in free energy of the top and the two sides, with no tunnelling, diffusion or count of equivalent paths. Where two fragments meet, a constant is per site, and is to be multiplied by both coverages. The adsorbate's atoms vibrate harmonically on a rigid slab, with imaginary modes and those under 50 cm⁻¹ raised to that, which understates the entropy of what is loosely bound.", "°C": [200, 300, 400], "forward": {"rev-vdW-DF2_zero_point_change_to_the_top_eV": -0.16, "rev-vdW-DF2_prefactor_over_the_top_at_300_°C_per_s": "8.0e+12", "log10_rate_constant_per_s": {"rev-vdW-DF2": [5.0, 6.4, 7.5], "r²SCAN+rVV10": [5.6, 6.9, 7.9], "optB88-vdW": [3.8, 5.4, 6.6], "RPBE": [3.6, 5.3, 6.5], "range": [2.0, 1.6, 1.4], "range_without_RPBE": [1.8, 1.5, 1.3]}}, "backward": {"rev-vdW-DF2_zero_point_change_to_the_top_eV": 0.03, "rev-vdW-DF2_prefactor_over_the_top_at_300_°C_per_s": "8.8e+12", "log10_rate_constant_per_s": {"rev-vdW-DF2": [4.8, 6.2, 7.2], "r²SCAN+rVV10": [4.2, 5.7, 6.8], "optB88-vdW": [4.8, 6.3, 7.3], "RPBE": [4.7, 6.2, 7.2], "range": [0.6, 0.6, 0.5], "range_without_RPBE": [0.6, 0.6, 0.5]}}, "from_the_gas": {"about": "Of an ideal gas that is trapped at every collision, and then either leaves or takes this step, on 15 sites a nm².", "collisions_per_site_and_s_at_10_Pa": [11000.0, 9700.0, 9000.0], "log10_chance_per_collision": {"rev-vdW-DF2": [0.0, 0.0, 0.0], "r²SCAN+rVV10": [0.0, 0.0, 0.0], "optB88-vdW": [0.0, 0.0, 0.0], "RPBE": [-9.0, -8.5, -8.0], "range": [9.0, 8.5, 8.0], "range_without_RPBE": [0.0, 0.0, 0.0]}}}, "in_rev-vdW-DF2": {"apart": {"CH3C(CH2)NH2*": "C to 1 Pt (×2); N to 1 Pt", "CH3C(CH)NH2*": "C to 2 Pt; C to 1 Pt; N to 1 Pt", "H*": "H to 3 Pt"}, "along_the_path": {"before": {"eV_against_the_top_on_the_structures_mesh": -0.89, "parting_C1–H2_Å": 1.1, "bonded": "C to 1 Pt (×2); N to 1 Pt"}, "top": {"eV_against_the_top_on_the_structures_mesh": 0.0, "parting_C1–H2_Å": 1.54, "bonded": "C to 2 Pt; H to 1 Pt; C to 1 Pt; N to 1 Pt"}, "after": {"eV_against_the_top_on_the_structures_mesh": -0.68, "parting_C1–H2_Å": 3.15, "bonded": "C to 2 Pt; H to 2 Pt; C to 1 Pt; N to 1 Pt"}}, "at_the_top": {"bonds_to_the_slab_Å": {"C1–Pt(s)": [2.05, 2.23], "H2–Pt(s)": [1.63], "C4–Pt(s)": [2.07], "N9–Pt(s)": [2.16]}, "own_bonds_Å": {"C1–C4": 1.51, "C4–C5": 1.52, "C4–N9": 1.5}, "bader_charge_e": 0.15, "bader_charges_e": {"C1": -0.16, "C4": 0.24, "C5": 0.02, "N9": -0.91}, "work_function_eV": {"clean": 5.95, "with_it": 4.75}, "d_band_centre_of_the_bonded_atoms_when_clean_eV": -2.18, "largest_move_of_a_slab_atom_Å": 0.19, "wavenumbers_cm-1": "845i 146 162 191 256 281 349 400 463 510 576 612 645 776 905 926 977 1027 1040 1079 1127 1237 1352 1415 1431 1537 1944 2898 2911 2985 3023 3305 3403", "structure_Å": "C1 0.00 0.00 1.62; H2 -0.07 -1.53 1.80; H3 -0.71 0.06 2.47; C4 1.44 0.35 1.91; C5 2.14 -0.38 3.04; H6 2.09 -1.47 2.87; H7 3.20 -0.11 3.09; H8 1.66 -0.15 4.01; N9 1.58 1.84 2.06; H10 0.77 2.27 2.53; H11 2.44 2.07 2.56; Pt(s) -0.19 -1.69 0.19; Pt(s) -0.66 1.11 0.03; Pt(s) 2.18 -0.06 0.02; Pt(s) 1.70 2.70 0.08"}}, "notes": ["No barrier was sought between the gas and its adsorbed state."], "run_times": ["a search for a fragment's poses with the learned potential PET-MAD (87 atoms): 445 s on 16 vCPUs (AMD EPYC).", "a search for a step's saddles with the learned potential PET-MAD (87 atoms): 691 s on 16 vCPUs (Intel Xeon).", "rev-vdW-DF2 search for a saddle and its ends in our DFT code, with the learned potential PET-MAD choosing the steps (87 atoms): 986 s on 16 vCPUs (AMD EPYC).", "rev-vdW-DF2 relaxation of a slab in our DFT code (76 atoms): 85 s on 16 vCPUs (Intel Xeon).", "rev-vdW-DF2 single point on a slab in our DFT code, with a search for lower electronic states, 3 runs (76 to 87 atoms): 26 to 508 s each on 16 vCPUs (AMD EPYC).", "r²SCAN+rVV10 single point on a slab in our DFT code, with a search for lower electronic states, 2 runs (76 to 87 atoms): 201 to 289 s each on 16 vCPUs (AMD EPYC).", "optB88-vdW single point on a slab in our DFT code, with a search for lower electronic states, 2 runs (76 to 87 atoms): 95 to 106 s each on 16 vCPUs (AMD EPYC, Intel Xeon).", "RPBE single point on a slab in our DFT code, with a search for lower electronic states, 2 runs (76 to 87 atoms): 88 to 91 s each on 16 vCPUs (AMD EPYC, Intel Xeon).", "searches for saddles and their ends with a learned potential, and not DFT (87 atoms): 21 s on one shared H100.", "rev-vdW-DF2 force constants of an adsorbate by finite differences in our DFT code, 2 runs (87 atoms): 723 to 1,048 s each on 16 vCPUs (AMD EPYC, Intel Xeon)."]}